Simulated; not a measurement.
{"formula": "Li2CdGeS4", "space_group": "Pmn2_1", "property": "the band gap in LAK, TASK, mTASK or HLE17, semilocal stand-ins for a hybrid", "method": {"name": "a meta-GGA made for gaps, starting from the crystal as relaxed in r²SCAN", "program": "VASP 6.6.1", "settings": {"functional": "HLE17"}, "run_in": "HLE17", "in_general": "Each meta-GGA is self-consistent on the ground state's structure and magnetic order, without spin–orbit coupling. In our tests against measured gaps, mean errors for s–p semiconductors and wide-gap insulators were: TASK +0.1 and −0.5 eV, mTASK +0.4 and +0.5, LAK −0.2 and −2.4, HLE17 −0.3 and −1.7, and r²SCAN −0.6 and −2.5. All were low for oxides with empty d shells, and TASK averaged −0.7 in oxides and fluorides. VASP gives the levels, and our own scripts find the band edges. Any check in GPAW calls Libxc through a wrapper of our own for LAK and HLE17, and makes some of its PAW files afresh.", "caveats": ["HLE17's authors scaled its exchange and correlation empirically, partly to match semiconductors' measured band gaps, and this crystal may have been among those used."]}, "structure": {"cell": {"a": 7.775, "b": 6.856, "c": 6.403}, "sites": [["Li", "4b", 0.2462, 0.1703, 0], ["Cd", "2a", 0, 0.3513, 0.4987], ["Ge", "2a", 0, 0.6738, 1.001], ["S", "2a", 0, 0.365, 0.8981], ["S", "2a", 0, 0.6926, 0.3473], ["S", "4b", 0.2289, 0.8319, 0.8797]], "relaxed_in": "r²SCAN", "starting_structure": "a measured one from the Crystallography Open Database"}, "values": {"band_gap_in_HLE17_in_eV": 3.05, "excess_of_the_least_direct_gap_over_the_band_gap_in_HLE17_in_eV": 0}, "notes_on_the_results": {"notes": ["Band gap in HLE17, by VASP, on the structure that r²SCAN gave: 3.05 eV, direct, at Γ.", "Band gap in r²SCAN itself, by our DFT code in the ground state: 2.83 eV, direct, at Γ."]}, "run_times": {"this_calculation": ["VASP, HLE17 ground state and band-edge search (16 atoms, 36 k-points): 6.3 min on 16 vCPUs (AMD EPYC)."]}}